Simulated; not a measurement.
{"formula": "MgSnO3", "space_group": "I4/mcm", "property": "surface energy and band edges", "of": {"face": "(1 0 1)", "terminations": ["half a plane of O, with MgO at 0.40 Å beneath it as cut", "half a plane of O, with Sn at 0.73 Å beneath it as cut"]}, "method": {"name": "r²SCAN on a slab", "program": "dft"}, "notes": ["The cut leaves half of one plane on each side, and a face that ends in a whole plane can have very different values.", "The cut breaks 11.4 Sn–O (1.95 to 2.06 Å) and 7.6 Mg–O (2.32 Å) bonds per nm², besides 7.6 Mg–O (2.75 Å) contacts, for the two new faces together.", "The slab's two sides differ, so its energy and stress are their means, and any pair of numbers is in the order of the terminations.", "The slab is bare and stoichiometric. A learned potential (PET-OMat) chose its cut.", "The values leave out spin–orbit coupling.", "The remaining notes are on the crystal's structure and ground state.", "The gap of an oxide of Zn, Cd, In or tetravalent Sn in r²SCAN is often half the real one."], "caution": "Some of these results are doubtful; see the notes after them.", "structure": {"cell": {"a": 5.491, "c": 7.815}, "sites": [["Mg", "4b", 0, 0.5, 0.25], ["Sn", "4c", 0, 0, 0], ["O", "4a", 0, 0, 0.25], ["O", "8h", 0.1615, 0.6615, 0]], "relaxed_in": "r²SCAN", "starting_structure": "a guess, made by putting other elements into another crystal's structure, and relaxing or resizing it with learned potentials", "slab": {"atoms": 100, "thickness_A": 22.5, "surface_cell": {"a": 5.51, "b": 9.52, "gamma": 90.2}}}, "values": {"mean_surface_energy_J_per_m2": null, "ionisation_energy_eV": null, "electron_affinity_eV": null}, "ground_state": {"method": "r²SCAN", "program": "dft", "energy_above_hull_meV_per_atom": 369, "magnetic_order": "none"}, "notes_on_the_results": {"notes": ["As cut, the slab has an electric field inside, from a polar cut or from charge that passes between its sides, and it wasn't relaxed. Another termination of this face needn't have one. Such a field tilts a slab's levels, and makes its energy depend on its thickness. So its figures are unreliable, and none is given as a value.", "The remaining notes are on the crystal's structure and ground state.", "Another structure of this formula, one from the Materials Project in space group R-3, lies 360 meV per atom below the crystal."], "on_the_method": {"known_error": "None applies, since it gives no value."}}, "run_times": {"this_property": ["The learned potential PET-OMat, first guess at the structure, which DFT may not use (10 atoms): 11 s on 4 vCPUs (AMD EPYC).", "The learned potential PET-OMat, screening and relaxations of candidate slabs, 3 runs (at most 128 atoms): from 2.1 min (1 face) to 11 min (12 faces) on 16 vCPUs (AMD EPYC), summing to 17 min.", "r²SCAN relaxation in a fixed cell, 7 runs (cell with vacuum): from 24 s (40 atoms, 9 k-points, 6 steps) to 2.3 min (160 atoms, 4 k-points, 11 steps) on 16 vCPUs (AMD EPYC), summing to 6.9 min.", "r²SCAN single point, 13 runs: from 8 s (20 atoms, 88 k-points) to 6.5 min (100 atoms, 60 k-points, cell with vacuum) on 16 vCPUs (AMD EPYC), summing to 16 min.", "r²SCAN single point, 6 runs: from 7 s (10 atoms, 108 k-points) to 83 s (10 atoms, 1,500 k-points) on 4 vCPUs (AMD EPYC), summing to 2.9 min.", "r²SCAN single point with band energies, 3 runs (cell with vacuum): from 46 s (60 atoms, 12 k-points, bands at 29 k-points) to 2.8 min (160 atoms, 6 k-points, bands at 14 k-points) on 16 vCPUs (AMD EPYC), summing to 5.3 min.", "r²SCAN single point with band energies (10 atoms, 75 k-points, bands at 1 k-point): 9 s on 4 vCPUs (AMD EPYC).", "HSE06 single point with band energies (10 atoms, 75 k-points, bands at 1 k-point): 10 s on 16 vCPUs (AMD EPYC).", "Together these used 12 vCPU-hours.", "These runs were for 6 cuts of its faces together."]}}